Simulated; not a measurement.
{"formula": "LiCaYBr6", "space_group": "P-31c", "property": "point defect", "of": {"defect": "interstitial Br"}, "method": {"name": "r²SCAN+rVV10 supercell at one k-point, searched from several starting structures in PBEsol, corrected for its size, and set against HSE06's band edges", "program": "VASP 6.6.1, with our DFT code for the band edges and the permittivity, and pydefect 0.10.1 for the correction", "known_error": "This sort of defect wasn't checked systematically, but donors' levels deeper than 0.1 eV were 0.4 eV from measured ones on average, and anion vacancies' 0.6 eV, and localised holes were up to 0.8 eV too deep; formation energies were 0.5 eV off for Schottky and Frenkel pairs, nearly all in halides, and a like calculation of neutral oxygen vacancies was 0.8 eV off."}, "notes": ["Charges from +1 to −1 were calculated, in a supercell of 54 atoms whose images lie 12.0 Å apart. There, at one mean-value k-point, away from Γ, VASP relaxed nine defect structures with PBEsol, and then, with r²SCAN+rVV10, the best at each charge that the defect held. A relaxation stops, often at its first step in the second functional, once it is predicted to gain under 4 meV more in the first or 8 meV in the second, and that gain is counted. One that runs out of steps may have up to 50 meV left. The size correction (after Kumagai and Oba) uses a static permittivity of 8.3 to 8.7 by axis.", "Only its likeliest places were calculated, so a lower one may have been missed. Only the nearest neighbours are listed, so longer bonds may be left out. HSE06 often makes so wide a gap too narrow, by a few tenths of an eV or, in the widest, by over 2 eV, so levels may lie further from one edge or both than is given, and one just inside the true gap may be missed. The edges' error also passes into the formation energies of charged states, and of those with a shallow or localised carrier.", "The remaining notes are on the crystal's structure and ground state.", "The gap of a halide in r²SCAN+rVV10 is typically 25 to 35% too narrow, by our tests."], "caution": "Some of these results are doubtful; see the notes after them.", "values": {"host_band_gap_eV": 5.22, "stable_charges": [1, 0, -1], "transition_levels": [{"charges": "+1/0", "above_valence_band_eV": null, "below_conduction_band_eV": null}, {"charges": "0/-1", "above_valence_band_eV": 2.06, "below_conduction_band_eV": 3.15, "kind": "hole localised at the defect"}], "formation_energy_with_fermi_level_at_valence_band_top_eV": {"+1": 0.91, "0": 1.89, "-1": 3.95}, "formation_energy_with_fermi_level_in_mid_gap_eV": 1.35, "growth_for_these_energies": {"favours_the_defect": "most", "chemical_potentials_from_elements_at_0_K_eV": {"Br": -1.08}, "in_equilibrium_with": ["the phases into which the crystal would decompose, in its place", "Br₂ gas at 1000 K and 1 bar"]}, "opposite_growth": {"chemical_potentials_from_elements_at_0_K_eV": {"Br": -2.67}, "in_equilibrium_with": ["the phases into which the crystal would decompose, in its place", "solid YBr₃ (structure by analogy)", "solid Y₂Br₅ (structure by analogy)"], "adds_to_formation_energy_eV": 1.59}, "unpaired_electrons": {"+1": 0, "0": 1, "-1": 0}, "capture_of_a_carrier": {"charge_before": 0, "captures": "electron", "zero_phonon_line_eV": 3.15, "relaxation_energy_eV": 1.4, "mean_phonon_energy_meV": 21, "huang_rhys_factor": 67.1, "classical_barrier_to_nonradiative_capture_eV": 0.55, "emission_peak_if_radiative_eV": 1.75, "emission_width_at_300_K_eV": 0.65}}, "structure": {"cell": {"a": 6.932, "c": 12.756}, "sites": [["Li", "2c", "1/3", "2/3", 0.25], ["Ca", "2b", 0, 0, 0], ["Y", "2d", "2/3", "1/3", 0.25], ["Br", "12i", 0.0074, 0.3499, 0.127]], "relaxed_in": "r²SCAN+rVV10", "starting_structure": "a calculated one from the Alexandria database"}, "ground_state": {"method": "r²SCAN+rVV10", "program": "our DFT code", "energy_above_hull_meV_per_atom": 9, "magnetic_order": "none"}, "notes_on_the_results": {"notes": ["Aligned by the mean electrostatic potential, HSE06's valence-band top lies 0.45 eV below r²SCAN+rVV10's, and its conduction-band bottom 0.31 eV above r²SCAN+rVV10's, whose gap is 4.46 eV with the supercell's settings. Unless it is said below, a deep level stays put while those edges move, so its depth changes by that edge's shift.", "The level (+1/0) isn't settled, since if the localised hole comes out too deep, it comes out too near the valence band. The crossing (+1/−1) doesn't depend on that, and lies 1.52 eV above the valence-band top. At the level (0/−1) the hole is localised on a pair of Br that were 3.22 Å apart. Its energy is taken from the orbital that it empties, in the distorted cell with that orbital filled, since r²SCAN would spread it out, and moves with the valence-band top from r²SCAN to HSE06.", "At a charge of −1, it has 1 Y at 2.92 Å, 1 Li at 2.93 Å, 2 Ca at 2.98 to 3.11 Å and 4 Br at 3.22 to 3.53 Å, and one Br atom has moved 1.3 Å away from it. At a charge of +1, it has 2 Br at 2.48 to 2.72 Å and 1 Li at 2.63 Å, and one Br atom has moved 1.1 Å away from it. At a charge of 0 the defect has the localised hole. It is shared by two Br, which close from 3.22 to 2.76 Å and hold 46% and 39% of its orbital.", "These energies put the crystal 9 meV per atom above its competing phases of other formulas, which is within the functional's error, so it is taken as level with them, which narrows the chemical potentials' range or fixes them. From its element at 0 K, whatever else that would form, it costs 1.08 eV less.", "At a charge of 0 the defect can capture an electron from the conduction-band bottom, which frees 3.15 eV. The atoms then move, by 8.7 amu^½ Å in mass-weighted distance, and give 1.40 eV to phonons, so the emission peaks at 1.75 eV. Of that relaxation, 0.29 eV is the correction for the cell's size, mostly for the ions' polarisation beyond it. The motion and its forces are only those within the cell. By the forces that set off that motion, the phonons' mean energy is 21 meV, and so the Huang–Rhys factor is 67. That makes the band 0.40 eV wide at half its height in the cold, and 0.65 eV at 300 K. The two states' parabolas cross 0.55 eV up, which is the classical barrier to capture without light. Any error in HSE06's gap passes into these energies. Stiff modes rule the phonons' mean energy, so the Huang–Rhys factor is a lower bound. The electron is taken from its band's edge, though by this method it first traps itself in this crystal, by 0.31 eV, which would lower the zero-phonon line by as much. In our tests in GaN, this method's emission peaks were 0.15 to 0.9 eV too low.", "By this method a hole also traps itself in the perfect crystal, by 0.63 eV, so no more than the rest of its depth binds it to the defect.", "These numbers aren't settled, and are only for information. Counted from the valence-band top, the runs put the level (+1/0) at 0.99 eV.", "Br₂ is taken as no richer than at 1000 K and 1 bar, and all else is at 0 K. With the Fermi level less than 1.26 eV below the conduction-band bottom its energy is below zero, so it would form until it had pushed the Fermi level back."]}, "run_times": {"this_property": ["Our DFT code, r²SCAN single point, 2 runs (18 atoms): 13 s (32 k-points) and 17 s (75 k-points) on 4 vCPUs (Intel Xeon).", "Our DFT code, r²SCAN single point with band energies (18 atoms, 32 k-points, bands at 25 k-points): 7 s on 16 vCPUs (Intel Xeon).", "Our DFT code, r²SCAN single point with band energies, 2 runs (18 atoms): 18 s (48 k-points, bands at 4 k-points) and 19 s (32 k-points, bands at 9 k-points) on 4 vCPUs (Intel Xeon).", "Our DFT code, HSE06 single point (18 atoms, 12 k-points): 29 s on 16 vCPUs (Intel Xeon).", "Our DFT code, r²SCAN DFPT Γ-point phonons, permittivity and Born charges with their ground state (18 atoms, 32 k-points, further k-points of its own for the field's response): 39 s on 16 vCPUs (Intel Xeon).", "pydefect, finite-size charge corrections, 16 runs: 2 to 4 s each on 4 vCPUs, summing to 40 s.", "Its runs, timed or not, include those on the perfect crystal, and any on an element, but not those behind its hull of competing phases."]}}